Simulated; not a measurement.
{"formula": "Zn(OH)2", "space_group": "P2_12_12_1", "property": "spin–orbit splittings at the band edges", "method": {"name": "r²SCAN with spin–orbit coupling", "program": "dft", "known_error": "In our tests on 11 semiconductors with no atom heavier than tellurium, r²SCAN's split-off energies were typically 5% under the measured ones (in Carrier and Wei, arXiv:cond-mat/0403409), while its gaps are usually too narrow, and its spin splittings have had only one test against measurement (Sakano et al., arXiv:1205.3005)."}, "notes": ["The bands, and so the gap, were made self-consistent with spin–orbit coupling, with no atom moved.", "The remaining notes are on the crystal's structure and ground state.", "The gap in r²SCAN is typically 20 to 30% too narrow, by our tests."], "structure": {"cell": {"a": 4.921, "b": 5.236, "c": 8.063}, "sites": [["Zn", "4a", 0.0617, 0.1561, 0.1268], ["O", "4a", 0.1349, 0.6107, 0.5821], ["O", "4a", 0.1872, 0.836, 0.2201], ["H", "4a", 0.143, 0.1376, 0.7827], ["H", "4a", 0.1953, 0.4366, 0.6086]], "relaxed_in": "r²SCAN", "starting_structure": "a calculated one from the Materials Project"}, "values": {"r²SCAN_gap_without_the_coupling_eV": 3.51, "r²SCAN_gap_with_the_coupling_eV": 3.51, "valence_top_at": "Γ", "conduction_bottom_at": "Γ", "valence_spin_splitting_meV": 0, "valence_spin_splitting_coefficient_α_eV_Å": "under 0.05", "conduction_spin_splitting_meV": 0, "conduction_spin_splitting_coefficient_α_eV_Å": "under 0.05"}, "ground_state": {"method": "r²SCAN", "program": "dft", "energy_above_hull_meV_per_atom": 1, "magnetic_order": "none"}, "notes_on_the_results": {"notes": ["Without the coupling, neither edge is a threefold level that lies clear of the other bands, so no split-off energy is given.", "Spins at the valence edge: the band's two branches lie within 1 meV of each other. Near Γ they have no splitting that is linear in k, or one with a coefficient under 0.05 eV Å. The fit gives about 0.007, which is too small to be resolved here.", "Spins at the conduction edge: the band's two branches lie within 1 meV of each other. Near Γ they have no splitting that is linear in k, or one with a coefficient under 0.05 eV Å."]}, "run_times": {"this_property": ["r²SCAN+SOC single point with band energies (20 atoms, 48 k-points, with a search for the band edges over many further k-points): 42 s on 16 vCPUs (AMD EPYC)."]}}